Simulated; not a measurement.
{"formula": "YScRhCu", "space_group": "F-43m", "property": "plasma frequency and Fermi velocity", "method": {"name": "r²SCAN", "program": "The DFT code and BoltzTraP2 26.3.1", "known_error": "In our tests on 28 metals, its plasma frequencies missed the measured ones by 13% in the median and were mostly too high, most of all in the magnets Fe and FeSn, at 1.7 and 2.6 times the measured."}, "notes": ["BoltzTraP2 interpolated the bands from 104 irreducible k-points. The sums over the Fermi surface are at 300 K, without spin–orbit coupling. The plasma frequency is Drude's, unscreened. All electrons are taken to have one mean free path λ, which isn't calculated. Correlations that make electrons heavier are left out."], "values": {"plasma_frequency_eV": 5.43, "rms_fermi_velocity_1e5_m_per_s": 5.75, "resistivity_times_mean_free_path_1e-16_ohm_m2": 9.91}, "structure": {"cell": {"a": 6.676}, "sites": [["Y", "4a", 0, 0, 0], ["Sc", "4b", 0.5, 0.5, 0.5], ["Rh", "4c", 0.25, 0.25, 0.25], ["Cu", "4d", 0.75, 0.75, 0.75]], "relaxed_in": "r²SCAN", "starting_structure": "a calculated one from the Alexandria database"}, "ground_state": {"method": "r²SCAN", "program": "dft", "energy_above_hull_meV_per_atom": 89, "magnetic_order": "none"}, "notes_on_the_results": {"notes": ["On their own k-mesh, these sums have 0.63 states per eV and atom at the Fermi level."]}, "run_times": {"this_property": ["r²SCAN single point with band energies, 3 runs (4 atoms, 9×9×9 k-mesh): from 8 s (bands at 104 k-points) to 16 s (bands at 320 k-points) on 4 vCPUs, summing to 34 s.", "BoltzTraP2, band interpolation and Boltzmann transport, 2 runs (4 atoms, 3 bands): 8 s (45 irreducible k-points) and 8 s (104 irreducible k-points) on 4 vCPUs (Intel Xeon).", "Together these used 3.3 vCPU-minutes."]}}